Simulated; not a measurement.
{"formula": "C13H10N2O4", "space_group": "P-1", "property": "relaxed structure and formation energy", "method": {"name": "r²SCAN+rVV10", "program": "dft", "known_error": "On molecular and organic crystals with hydrogen in our tests, none with a Hubbard U, it put 14 formation energies 0.1 eV per atom below their measured enthalpies, and made volumes 5% too small, on average. Its competing phases and elements may have used any of our builds. Put on one zero, their energies agreed within 0.13 meV per atom in nine of ten, but about one magnetic run in fifty ended in another state."}, "notes": ["The hull is built from a list of measured and predicted phases of these elements, in the same method. Most of those were relaxed by a learned potential and then loosely by DFT, which in a few left the potential's cell as it was.", "The formation energy leaves out zero-point energy, which matters with so much hydrogen.", "The cohesive energy is relative to free atoms, and not to free molecules.", "An organic compound can lie far above the hull and still keep, since its bonds change only over high barriers.", "The groups are judged by their atoms' distances, and leave out bonds to metals.", "A label such as C1 counts that element's sites, in the structure's order.", "The formation energy is relative to graphite, H₂ molecules, O₂ molecules and N₂ molecules.", "Our list of phases has no other structure of this formula, so none was compared.", "In a crystal of molecules, the gap in r²SCAN+rVV10 was typically 35 to 45% narrower than by G₀W₀ in our tests."], "values": {"formation_energy_eV_per_atom": -0.059, "energy_above_hull_meV_per_atom": 443, "cohesive_energy_eV_per_atom": 5.04, "band_gap_eV": 2.42, "gap_is_direct": false, "least_direct_gap_eV": 2.45, "density_g_per_cm3": 1.58, "volume_Å3_per_atom": 9.34, "magnetic_order": "none", "covalent_groups_of_non_metals_per_formula_unit": {"C13H10N2O4": 1}, "dimensions_of_bonding": 0, "is_polar": false, "nearest_neighbours_Å": {"C–H": 1.08, "O–N": 1.23, "C–C": 1.38}, "neighbours": {"C1, C3, C4, C5, C8, C9, C11 and C13": "1 H at 1.08 to 1.09 Å and 2 C at 1.38 to 1.40 Å (C–C–C 119 to 122°)", "C2 and C7": "2 C at 1.39 to 1.41 Å and 1 N at 1.45 to 1.46 Å", "C6 and C10": "3 C at 1.40 to 1.51 Å", "C12": "2 H at 1.08 and 1.10 Å (107° apart) and 2 C at 1.51 Å (C–C–C 114°)", "H1, H2, H3, H4, H5, H6, H7, H8, H9 and H10": "1 C at 1.08 to 1.10 Å", "O1, O2, O3 and O4": "1 N at 1.23 Å", "N1 and N2": "2 O at 1.23 Å (122 to 123° apart) and 1 C at 1.45 to 1.46 Å"}, "lowest_mixture_of_other_formulas": [{"formula": "(NH4)2CO3·H2O", "space_group": "Pnma", "share_of_atoms": 0.586, "formation_energy_eV_per_atom": -0.855, "structure_is_from": "OQMD"}, {"formula": "C", "share_of_atoms": 0.414}], "energy_above_that_mixture_meV_per_atom": 443}, "structure": {"cell": {"a": 7.515, "b": 8.141, "c": 9.144, "alpha": 102.4, "beta": 92.67, "gamma": 96.05}, "sites": [["C", "2i", 0.0079, 0.3807, 0.1311], ["C", "2i", 0.0741, 0.7452, 0.9878], ["C", "2i", 0.0955, 0.5151, 0.7783], ["C", "2i", 0.2425, 0.0076, 0.5539], ["C", "2i", 0.2468, 0.8496, 0.5858], ["C", "2i", 0.2614, 0.7736, 0.0194], ["C", "2i", 0.2831, 0.0324, 0.4125], ["C", "2i", 0.2803, 0.5359, 0.8094], ["C", "2i", 0.2888, 0.7164, 0.4747], ["C", "2i", 0.3237, 0.9008, 0.2973], ["C", "2i", 0.3246, 0.7427, 0.3335], ["C", "2i", 0.361, 0.9144, 0.1391], ["C", "2i", 0.3607, 0.6625, 0.9279], ["H", "2i", 0.0331, 0.4192, 0.6838], ["H", "2i", 0.152, 0.3921, 0.152], ["H", "2i", 0.2102, 0.1133, 0.6381], ["H", "2i", 0.2166, 0.8313, 0.6961], ["H", "2i", 0.2906, 0.5909, 0.4967], ["H", "2i", 0.3316, 0.0357, 0.1191], ["H", "2i", 0.3523, 0.6369, 0.2464], ["H", "2i", 0.3626, 0.4544, 0.7392], ["H", "2i", 0.5048, 0.9097, 0.1274], ["H", "2i", 0.5052, 0.6791, 0.9493], ["O", "2i", 0.0172, 0.982, 0.1621], ["O", "2i", 0.1808, 0.2942, 0.4697], ["O", "2i", 0.2075, 0.2017, 0.9366], ["O", "2i", 0.3689, 0.2537, 0.2976], ["N", "2i", 0.046, 0.1516, 0.9233], ["N", "2i", 0.2767, 0.2042, 0.3908]], "relaxed_in": "r²SCAN+rVV10", "before_relaxation": {"source": "a measured one from the Crystallography Open Database", "space_group": "P-1", "cell": {"a": 7.628, "b": 8.34, "c": 9.464, "alpha": 103.54, "beta": 92.55, "gamma": 94.87}, "sites": [["C", "2i", 0.0028, 0.3786, 0.1286], ["C", "2i", 0.0742, 0.7451, 0.9887], ["C", "2i", 0.103, 0.5236, 0.7806], ["C", "2i", 0.2464, 0.0059, 0.5456], ["C", "2i", 0.2497, 0.8504, 0.5715], ["C", "2i", 0.2571, 0.7774, 0.0185], ["C", "2i", 0.282, 0.0299, 0.4078], ["C", "2i", 0.2836, 0.5484, 0.8085], ["C", "2i", 0.287, 0.7201, 0.4604], ["C", "2i", 0.3178, 0.9011, 0.2921], ["C", "2i", 0.3194, 0.7458, 0.3234], ["C", "2i", 0.3516, 0.9162, 0.1379], ["C", "2i", 0.3591, 0.6726, 0.9259], ["H", "2i", 0.052, 0.44, 0.6995], ["H", "2i", 0.1274, 0.3953, 0.1459], ["H", "2i", 0.2202, 0.0964, 0.6208], ["H", "2i", 0.2265, 0.8328, 0.6648], ["H", "2i", 0.2907, 0.6126, 0.4777], ["H", "2i", 0.3141, 0.0231, 0.1255], ["H", "2i", 0.3434, 0.6542, 0.2483], ["H", "2i", 0.357, 0.4802, 0.7471], ["H", "2i", 0.48, 0.9184, 0.1259], ["H", "2i", 0.4837, 0.6865, 0.9435], ["O", "2i", 0.0067, 0.9786, 0.1601], ["O", "2i", 0.1835, 0.2912, 0.4705], ["O", "2i", 0.206, 0.2095, 0.9329], ["O", "2i", 0.3689, 0.2494, 0.3027], ["N", "2i", 0.0497, 0.1554, 0.9222], ["N", "2i", 0.2777, 0.2016, 0.392]]}}, "measured": ["Measured at 173 K: a = 7.628 Å, b = 8.340 Å, c = 9.464 Å, α = 103.54°, β = 92.55° and γ = 94.87° (Janzen et al., Acta Crystallographica E, 2014; COD 2239767). The relaxed volume is 6.9% smaller. In the measured cell, the relaxed fractional coordinates put every atom but H within 0.15 Å of its measured place, and every H within 0.32 Å. A measured place of H is often rough, above all where it was found with X-rays, which hardly see H and put it too near the atom that it is bonded to."], "notes_on_the_results": {"notes": ["DFT reaches this structure both by itself and after a learned potential has taken the relaxation's first steps. No distortion of lower symmetry was looked for, except any that an order of spins or orbitals brings, so the crystal may be unstable against one.", "Its volume ends 7% smaller than in the measured structure from which it began. The calculation leaves out thermal and zero-point expansion.", "The strongest bonds, judged by their lengths, form separate C₁₃H₁₀O₄N₂ groups, and the shortest contact between those is H–H at 2.34 Å. Between atoms other than H it is O–N at 2.83 Å.", "No moments survive from a start with parallel spins.", "The band gap is indirect, from a point near k = (0.34, −0.25, 0.38) to the zone-boundary point k = (0, 0, 0.5). The least direct gap lies at the zone-boundary point k = (0, 0, 0.5). Here k is in the reciprocal axes of the conventional cell."]}, "run_times": {"relaxation_and_ground_state": ["The learned potential PET-MAD, first guess at the structure, which DFT may not use (58 atoms): 41 s on 4 vCPUs (Intel Xeon).", "r²SCAN+rVV10 single point, 2 runs (58 atoms, 18 k-points, spin-polarised): 11 to 13 s each on 16 vCPUs (AMD EPYC).", "r²SCAN+rVV10 relaxation, 4 runs (58 atoms): from 11 s (12 k-points, 5 steps) to 32 s (18 k-points, 15 steps) on 16 vCPUs (AMD EPYC), summing to 80 s.", "r²SCAN+rVV10 single point with band energies, 3 runs (58 atoms, 18 k-points): from 11 s (bands at 22 k-points) to 26 s (bands at 108 k-points) on 16 vCPUs (AMD EPYC), summing to 50 s.", "Together these used 44 vCPU-minutes."]}}